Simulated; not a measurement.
{"material": "MgEr on β-Ga₂O₃(001)", "family": "contacts to zinc oxide and gallium oxide", "design": {"semiconductor": "beta-Ga2O3", "face": "(001)", "contact": "MgEr"}, "name": "MgEr on β-Ga₂O₃(001)", "semiconductor": "beta-Ga2O3", "semiconductor_face": "(001)", "contact": "MgEr", "contact_structure": "relaxed from COD 1524576", "contact_space_group": "Pm-3m", "spin": "none, so any magnetic order is left out", "terminating_element": null, "segregated_element": null, "method": "Periodic cells of alternating semiconductor and contact, each with two interfaces and its own orientation of the contact, which takes the strain. The learned potential PET-MAD chose each cell's endings and arrangement. The DFT code then relaxed all but the semiconductor's middle in r²SCAN (PAW, 480 eV). That build's own runs of the bulk crystals set its energies and levels against tables of the crystals' lattices, energies of formation and HSE06 band edges. A barrier joins r²SCAN's Fermi level to the bulk's HSE06 band edges through the electrostatic potential in that middle. It and the interface energy are means of the cell's two interfaces. The interface energy is against the bulk semiconductor and the strained contact, whose strain energy is the learned potential's, at the chemical potentials given, which are in the middle of any range that is left free, and against the pure element for any added atoms. That with no reservoir has each cell at the potentials that favour it least, of those that the two crystals allow. A relaxation has settled once its forces are under 0.12 eV/Å and the next step promises under 0.03 eV, or once they are under 0.35 eV/Å and two steps have gained under 0.03 eV.", "check_against_measurements": {"summary": "This method failed its comparison with measurements on such contacts. Against published electron barriers of 28 contacts on ZnO and β-Ga₂O₃, it was 0.57 eV off (root mean square), and 0.28 eV too low on average. The difference between two contacts was 0.75 eV off, which is worse than the 0.25 eV of predicting none, as it makes barriers vary with the metal far more than measured ones do. Compounds and interface energies are unchecked. That comparison came before the search was made to favour stoichiometric faces, and a rerun of most of its cases was still worse than predicting none. The calculated gaps of ZnO and β-Ga₂O₃ are only 2.50 and 4.19 eV, against a measured 3.35 (as quoted in Allen's thesis, University of Canterbury, 2008) and 4.88 (as quoted by Mock et al., Physical Review B 96, 245205, 2017), so hole barriers are probably too low. So these values are this method's, and aren't known to be a real contact's.", "properties": {}}, "notes": ["the 4f electrons of Er are held in the core, as for a trivalent atom", "every interface is clean and at 0 K; the search lets the outer 3 to 4 Å of each crystal mix, which for a reactive metal can take up most or all of the contact, as that may be only 11 Å thick", "the search is short and can miss the lowest arrangement, and the barriers have no image lowering or band bending", "the k-mesh is shifted to leave out the zone's centre, so states at a band's very edge aren't sampled; a negative barrier means that the Fermi level lies in the band, and its size is rough", "the learned potential was given Y in place of Er", "in choosing the cells, any more or less O than a stoichiometric face has was priced at whichever end of the semiconductor's range of chemical potentials favours it least"], "caution": "Some of these results are doubtful; see the notes after them.", "electron_barrier_eV": -0.29, "hole_barrier_eV": 4.48, "hse06_band_gap_eV": 4.19, "interface_energy_J_per_m2": -4.79, "interface_energy_with_no_reservoir_J_per_m2": -2.53, "values_are": "means over the cells", "cells_without_a_result": 0, "barrier_standard_error_eV": 0.27, "barrier_standard_error_is": "from the 0.27 eV by which such a contact's cells usually scatter", "chemical_potentials_against_the_elements_eV": {"Ga": -2.61, "O": -1.74, "Mg": -0.08, "Er": -0.08}, "cells": [{"contact_face": "(110)", "contact_strains_percent": [-0.1, -6.9], "area_angstrom2": 74.5, "formula": "Er24Ga64Mg23O108", "electron_barrier_eV": -0.29, "hole_barrier_eV": 4.48, "interface_energy_J_per_m2": -4.79, "k_mesh": [4, 2, 1], "largest_force_eV_per_angstrom": 0.096, "relaxation_settled": true, "thickest_mixed_layer_angstrom": 1.7, "contact_atoms": 47, "contact_atoms_over_3.6_angstrom_from_the_semiconductors": 22, "structure_from_the_learned_potential": {"lattice_angstrom": [[-1.519, 6.128, 0.0], [-12.153, 0.0, 0.0], [0.381, -2.66, 39.211]], "species": ["Mg", "Er", "Er", "Er", "Mg", "Mg", "Mg", "Er", "O", "O", "Mg", "O", "Mg", "Er", "Er", "Er", "Mg", "Er", "O", "Mg", "O", "O", "O", "O", "O", "O", "Ga", "Ga", "O", "Ga", "O", "O", "Ga", "O", "Ga", "Ga", "Ga", "Ga", "O", "O", "O", "O", "O", "O", "O", "O", "Ga", "Ga", "Ga", "Ga", "O", "O", "O", "O", "Ga", "Ga", "Ga", "Ga", "O", "O", "O", "O", "O", "O", "O", "O", "Ga", "Ga", "Ga", "Ga", "O", "O", "O", "O", "Ga", "Ga", "Ga", "Ga", "O", "O", "O", "O", "O", "O", "O", "O", "Ga", "Ga", "Ga", "Ga", "O", "O", "O", "O", "Ga", "Ga", "Ga", "Ga", "O", "O", "O", "O", "O", "O", "O", "O", "Ga", "Ga", "Ga", "Ga", "O", "O", "O", "O", "Ga", "Ga", "Ga", "Ga", "O", "O", "O", "O", "O", "O", "O", "O", "Ga", "Ga", "Ga", "Ga", "O", "O", "O", "O", "Ga", "Ga", "Ga", "Ga", "O", "O", "O", "O", "O", "O", "O", "O", "Ga", "Ga", "Ga", "Ga", "O", "O", "O", "O", "Ga", "Ga", "Ga", "Ga", "O", "O", "O", "O", "O", "O", "O", "O", "Ga", "Ga", "Ga", "Ga", "O", "O", "O", "Ga", "O", "Ga", "Ga", "Ga", "O", "O", "O", "O", "O", "O", "O", "O", "Er", "Er", "Er", "Mg", "Mg", "Mg", "Er", "O", "O", "Mg", "Mg", "Er", "Er", "Mg", "Er", "Er", "Mg", "Mg", "Mg", "Mg", "Mg", "Er", "Er", "Er", "Er", "Mg", "Mg", "Mg", "Mg", "Er", "Er", "Er", "Er"], "cartesian_positions_angstrom": [[-10.967, 3.855, -15.77], [-8.713, 5.877, -15.335], [-4.855, 3.118, -15.463], [-10.453, 0.732, -15.589], [-2.461, 4.993, -15.497], [-4.112, 0.118, -15.417], [-7.928, 2.746, -15.458], [-1.449, 2.033, -15.353], [-4.042, 1.624, -13.787], [-10.92, 0.796, -13.419], [-6.659, 4.356, -13.256], [-1.468, 1.805, -13.14], [-2.946, 3.15, -12.884], [-12.275, 4.811, -12.784], [-2.714, -0.002, -12.569], [-5.757, 1.522, -12.353], [-9.152, 4.881, -12.245], [-9.168, 1.664, -12.349], [-4.705, 3.788, -12.024], [-12.174, 1.391, -11.929], [-7.714, 3.429, -11.866], [-10.624, 3.503, -11.876], [-4.451, 0.257, -10.955], [-7.535, 0.246, -10.89], [-10.502, 0.202, -10.937], [-1.435, 0.137, -10.774], [-1.533, 3.585, -10.45], [-4.5, 3.466, -10.172], [-5.982, 2.299, -10.04], [-7.554, 3.267, -10.018], [-3.005, 2.415, -10.012], [-12.21, 2.217, -10.029], [-10.708, 3.249, -10.001], [-9.12, 2.268, -9.932], [-6.042, 0.412, -9.503], [-3.014, 0.553, -9.518], [-9.116, 0.372, -9.52], [-12.2, 0.388, -9.381], [-4.576, 4.762, -8.892], [-7.572, 4.694, -8.894], [-10.61, 4.671, -8.874], [-1.5, 4.675, -8.823], [-4.56, 0.635, -8.186], [-7.583, 0.606, -8.182], [-10.62, 0.605, -8.167], [-1.547, 0.623, -8.117], [-6.056, 4.862, -7.415], [-3.041, 4.839, -7.41], [-12.172, 4.826, -7.4], [-9.112, 4.851, -7.384], [-6.09, 2.928, -7.257], [-9.108, 2.925, -7.224], [-12.128, 2.91, -7.235], [-3.054, 2.932, -7.206], [-4.57, 1.964, -6.815], [-7.592, 1.943, -6.814], [-1.522, 1.987, -6.807], [-10.62, 1.936, -6.801], [-1.522, 5.194, -6.28], [-10.64, 5.197, -6.294], [-7.585, 5.199, -6.296], [-4.56, 5.194, -6.289], [-10.628, 1.476, -5.06], [-7.595, 1.481, -5.068], [-4.567, 1.485, -5.071], [-1.518, 1.498, -5.066], [-1.519, 4.751, -4.484], [-10.634, 4.751, -4.484], [-7.596, 4.751, -4.484], [-4.557, 4.751, -4.484], [-12.153, 3.757, -4.196], [-9.115, 3.757, -4.196], [-6.076, 3.757, -4.196], [-3.038, 3.757, -4.196], [-12.153, 1.848, -3.866], [-9.115, 1.848, -3.866], [-6.076, 1.848, -3.866], [-3.038, 1.848, -3.866], [-1.519, 6.085, -3.178], [-10.634, 6.085, -3.178], [-7.596, 6.085, -3.178], [-4.557, 6.085, -3.178], [-10.634, 2.013, -2.462], [-7.596, 2.013, -2.462], [-4.557, 2.013, -2.462], [-1.519, 2.013, -2.462], [-10.634, 0.123, -1.775], [-7.596, 0.123, -1.775], [-4.557, 0.123, -1.775], [-1.519, 0.123, -1.775], [-12.153, 4.341, -1.445], [-9.115, 4.341, -1.445], [-6.076, 4.341, -1.445], [-3.038, 4.341, -1.445], [-10.634, 3.348, -1.156], [-7.596, 3.348, -1.156], [-4.557, 3.348, -1.156], [-1.519, 3.348, -1.156], [-12.153, 0.476, -0.616], [-9.115, 0.476, -0.616], [-6.076, 0.476, -0.616], [-3.038, 0.476, -0.616], [-10.634, 2.88, 0.616], [-7.596, 2.88, 0.616], [-4.557, 2.88, 0.616], [-1.519, 2.88, 0.616], [-12.153, 0.008, 1.156], [-9.115, 0.008, 1.156], [-6.076, 0.008, 1.156], [-3.038, 0.008, 1.156], [-12.153, 5.143, 1.445], [-9.115, 5.143, 1.445], [-6.076, 5.143, 1.445], [-3.038, 5.143, 1.445], [-12.153, 3.233, 1.775], [-9.115, 3.233, 1.775], [-6.076, 3.233, 1.775], [-3.038, 3.233, 1.775], [-12.153, 1.343, 2.462], [-9.115, 1.343, 2.462], [-6.076, 1.343, 2.462], [-3.038, 1.343, 2.462], [-10.634, 3.399, 3.178], [-7.596, 3.399, 3.178], [-4.557, 3.399, 3.178], [-1.519, 3.399, 3.178], [-10.634, 1.509, 3.866], [-7.596, 1.509, 3.866], [-4.557, 1.509, 3.866], [-1.519, 1.509, 3.866], [-12.153, 5.727, 4.196], [-9.115, 5.727, 4.196], [-6.076, 5.727, 4.196], [-3.038, 5.727, 4.196], [-10.634, 4.734, 4.484], [-7.596, 4.734, 4.484], [-4.557, 4.734, 4.484], [-1.519, 4.734, 4.484], [-12.151, 1.859, 5.056], [-9.111, 1.863, 5.085], [-6.076, 1.871, 5.081], [-3.042, 1.881, 5.06], [-10.62, 4.281, 6.28], [-7.605, 4.289, 6.301], [-4.56, 4.279, 6.297], [-1.526, 4.273, 6.271], [-12.137, 1.376, 6.794], [-3.044, 1.407, 6.796], [-6.08, 1.424, 6.835], [-9.113, 1.414, 6.842], [-1.53, 0.427, 7.202], [-10.62, 0.4, 7.218], [-4.558, 0.431, 7.223], [-7.589, 0.438, 7.265], [-12.149, 4.6, 7.377], [-3.028, 4.636, 7.389], [-6.084, 4.635, 7.398], [-9.129, 4.629, 7.414], [-12.143, 2.738, 8.083], [-3.048, 2.73, 8.172], [-6.091, 2.77, 8.21], [-9.117, 2.751, 8.213], [-1.565, 4.773, 8.819], [-10.602, 4.776, 8.869], [-4.572, 4.797, 8.89], [-7.582, 4.815, 8.906], [-1.471, 2.879, 9.404], [-4.538, 2.986, 9.55], [-7.606, 2.983, 9.553], [-10.617, 2.941, 9.641], [-4.635, 1.092, 9.915], [-1.496, 1.019, 9.96], [-10.693, 1.041, 9.989], [-3.064, 0.11, 10.002], [-7.691, 1.094, 10.029], [-10.731, 6.116, 10.084], [-6.161, 0.063, 10.092], [-1.535, 6.077, 10.111], [-12.185, 3.273, 10.644], [-3.087, 3.008, 10.941], [-9.045, 3.249, 10.945], [-6.083, 3.093, 11.01], [-4.854, 5.947, 11.813], [-1.496, 5.43, 11.83], [-10.641, 5.902, 11.919], [-7.676, 6.013, 11.964], [-4.527, 1.736, 12.306], [-1.247, 3.248, 12.422], [-7.98, 1.724, 12.403], [-6.131, 4.565, 12.451], [-9.196, 4.67, 12.473], [-10.816, 0.343, 12.951], [-3.187, 5.902, 13.179], [-12.449, 1.511, 13.374], [-9.547, 1.478, 13.956], [-9.64, 3.152, 15.128], [-6.262, 1.747, 15.496], [-3.8, 3.545, 15.487], [-12.428, 1.719, 15.568], [-13.136, 4.761, 15.672], [-8.923, 0.102, 15.562], [-7.144, 4.803, 15.556], [-3.221, 0.538, 15.791], [-2.06, 2.726, 18.179], [-5.491, 4.243, 18.265], [-8.72, 5.536, 18.267], [-10.661, 0.763, 18.243], [-4.747, 1.191, 18.463], [-8.038, 2.468, 18.211], [-11.303, 3.856, 18.203], [-2.876, 5.753, 18.256], [-2.86, 0.222, 21.068], [-6.46, 1.818, 21.321], [-9.686, 3.147, 20.982], [-13.241, 4.926, 20.799], [-7.114, 4.859, 21.02], [-8.951, 0.101, 20.865], [-12.457, 1.848, 20.914], [-3.714, 3.302, 21.028]]}, "structure_relaxed_in_r2scan": {"lattice_angstrom": [[-1.519, 6.128, 0.0], [-12.153, 0.0, 0.0], [0.178, -2.595, 39.036]], "species": ["Mg", "Er", "Er", "Er", "Mg", "Mg", "Mg", "Er", "O", "O", "Mg", "O", "Mg", "Er", "Er", "Er", "Mg", "Er", "O", "Mg", "O", "O", "O", "O", "O", "O", "Ga", "Ga", "O", "Ga", "O", "O", "Ga", "O", "Ga", "Ga", "Ga", "Ga", "O", "O", "O", "O", "O", "O", "O", "O", "Ga", "Ga", "Ga", "Ga", "O", "O", "O", "O", "Ga", "Ga", "Ga", "Ga", "O", "O", "O", "O", "O", "O", "O", "O", "Ga", "Ga", "Ga", "Ga", "O", "O", "O", "O", "Ga", "Ga", "Ga", "Ga", "O", "O", "O", "O", "O", "O", "O", "O", "Ga", "Ga", "Ga", "Ga", "O", "O", "O", "O", "Ga", "Ga", "Ga", "Ga", "O", "O", "O", "O", "O", "O", "O", "O", "Ga", "Ga", "Ga", "Ga", "O", "O", "O", "O", "Ga", "Ga", "Ga", "Ga", "O", "O", "O", "O", "O", "O", "O", "O", "Ga", "Ga", "Ga", "Ga", "O", "O", "O", "O", "Ga", "Ga", "Ga", "Ga", "O", "O", "O", "O", "O", "O", "O", "O", "Ga", "Ga", "Ga", "Ga", "O", "O", "O", "O", "Ga", "Ga", "Ga", "Ga", "O", "O", "O", "O", "O", "O", "O", "O", "Ga", "Ga", "Ga", "Ga", "O", "O", "O", "Ga", "O", "Ga", "Ga", "Ga", "O", "O", "O", "O", "O", "O", "O", "O", "Er", "Er", "Er", "Mg", "Mg", "Mg", "Er", "O", "O", "Mg", "Mg", "Er", "Er", "Mg", "Er", "Er", "Mg", "Mg", "Mg", "Mg", "Mg", "Er", "Er", "Er", "Er", "Mg", "Mg", "Mg", "Mg", "Er", "Er", "Er", "Er"], "cartesian_positions_angstrom": [[-10.728, 3.76, -15.704], [-8.487, 5.865, -15.321], [-4.648, 2.439, -15.332], [-10.305, 0.596, -15.521], [-2.463, 4.896, -15.483], [-3.856, -0.522, -15.652], [-7.776, 2.692, -15.395], [-1.24, 2.014, -15.313], [-4.124, 1.76, -13.354], [-10.92, 0.771, -13.435], [-6.522, 4.298, -13.205], [-1.476, 1.886, -13.166], [-2.977, 3.33, -12.873], [-12.303, 4.808, -12.79], [-2.8, 0.141, -12.578], [-5.907, 1.418, -12.259], [-9.172, 4.851, -12.457], [-9.23, 1.648, -12.35], [-4.746, 4.042, -11.955], [-12.205, 1.398, -11.961], [-7.708, 3.315, -11.922], [-10.649, 3.478, -11.903], [-4.531, 0.284, -10.836], [-7.586, 0.219, -10.881], [-10.562, 0.218, -10.924], [-1.509, 0.211, -10.771], [-1.528, 3.593, -10.434], [-4.549, 3.515, -10.193], [-6.019, 2.327, -10.022], [-7.594, 3.295, -10.071], [-3.041, 2.469, -10.037], [-12.217, 2.232, -10.013], [-10.721, 3.278, -10.041], [-9.148, 2.275, -9.942], [-6.045, 0.414, -9.495], [-3.043, 0.59, -9.53], [-9.122, 0.372, -9.549], [-12.212, 0.402, -9.421], [-4.586, 4.771, -8.852], [-7.592, 4.685, -8.878], [-10.634, 4.677, -8.864], [-1.53, 4.698, -8.808], [-4.572, 0.646, -8.143], [-7.587, 0.606, -8.166], [-10.629, 0.607, -8.155], [-1.559, 0.646, -8.114], [-6.056, 4.874, -7.417], [-3.052, 4.861, -7.427], [-12.184, 4.848, -7.407], [-9.117, 4.857, -7.392], [-6.092, 2.945, -7.196], [-9.115, 2.933, -7.182], [-12.138, 2.93, -7.181], [-3.057, 2.951, -7.158], [-4.573, 1.974, -6.806], [-7.598, 1.943, -6.816], [-1.528, 1.99, -6.808], [-10.627, 1.937, -6.808], [-1.532, 5.211, -6.263], [-10.645, 5.199, -6.28], [-7.59, 5.202, -6.281], [-4.559, 5.206, -6.268], [-10.632, 1.495, -5.04], [-7.596, 1.497, -5.046], [-4.563, 1.501, -5.042], [-1.52, 1.513, -5.043], [-1.519, 4.751, -4.484], [-10.634, 4.751, -4.484], [-7.596, 4.751, -4.484], [-4.557, 4.751, -4.484], [-12.153, 3.757, -4.196], [-9.115, 3.757, -4.196], [-6.076, 3.757, -4.196], [-3.038, 3.757, -4.196], [-12.153, 1.848, -3.866], [-9.115, 1.848, -3.866], [-6.076, 1.848, -3.866], [-3.038, 1.848, -3.866], [-1.519, 6.085, -3.178], [-10.634, 6.085, -3.178], [-7.596, 6.085, -3.178], [-4.557, 6.085, -3.178], [-10.634, 2.013, -2.462], [-7.596, 2.013, -2.462], [-4.557, 2.013, -2.462], [-1.519, 2.013, -2.462], [-10.634, 0.123, -1.775], [-7.596, 0.123, -1.775], [-4.557, 0.123, -1.775], [-1.519, 0.123, -1.775], [-12.153, 4.341, -1.445], [-9.115, 4.341, -1.445], [-6.076, 4.341, -1.445], [-3.038, 4.341, -1.445], [-10.634, 3.348, -1.156], [-7.596, 3.348, -1.156], [-4.557, 3.348, -1.156], [-1.519, 3.348, -1.156], [-12.153, 0.476, -0.616], [-9.115, 0.476, -0.616], [-6.076, 0.476, -0.616], [-3.038, 0.476, -0.616], [-10.634, 2.88, 0.616], [-7.596, 2.88, 0.616], [-4.557, 2.88, 0.616], [-1.519, 2.88, 0.616], [-12.153, 0.008, 1.156], [-9.115, 0.008, 1.156], [-6.076, 0.008, 1.156], [-3.038, 0.008, 1.156], [-12.153, 5.143, 1.445], [-9.115, 5.143, 1.445], [-6.076, 5.143, 1.445], [-3.038, 5.143, 1.445], [-12.153, 3.233, 1.775], [-9.115, 3.233, 1.775], [-6.076, 3.233, 1.775], [-3.038, 3.233, 1.775], [-12.153, 1.343, 2.462], [-9.115, 1.343, 2.462], [-6.076, 1.343, 2.462], [-3.038, 1.343, 2.462], [-10.634, 3.399, 3.178], [-7.596, 3.399, 3.178], [-4.557, 3.399, 3.178], [-1.519, 3.399, 3.178], [-10.634, 1.509, 3.866], [-7.596, 1.509, 3.866], [-4.557, 1.509, 3.866], [-1.519, 1.509, 3.866], [-12.153, 5.727, 4.196], [-9.115, 5.727, 4.196], [-6.076, 5.727, 4.196], [-3.038, 5.727, 4.196], [-10.634, 4.734, 4.484], [-7.596, 4.734, 4.484], [-4.557, 4.734, 4.484], [-1.519, 4.734, 4.484], [-12.15, 1.848, 5.036], [-9.112, 1.846, 5.064], [-6.078, 1.855, 5.055], [-3.042, 1.867, 5.03], [-10.623, 4.278, 6.272], [-7.61, 4.286, 6.285], [-4.563, 4.271, 6.271], [-1.518, 4.264, 6.25], [-12.141, 1.385, 6.806], [-3.044, 1.405, 6.79], [-6.086, 1.423, 6.836], [-9.116, 1.424, 6.855], [-1.529, 0.407, 7.124], [-10.623, 0.397, 7.183], [-4.562, 0.42, 7.166], [-7.594, 0.424, 7.223], [-12.151, 4.588, 7.399], [-3.022, 4.623, 7.38], [-6.085, 4.623, 7.394], [-9.132, 4.61, 7.432], [-12.159, 2.735, 8.086], [-3.046, 2.736, 8.126], [-6.09, 2.77, 8.189], [-9.112, 2.754, 8.216], [-1.548, 4.769, 8.798], [-10.612, 4.774, 8.881], [-4.56, 4.795, 8.847], [-7.579, 4.817, 8.9], [-1.485, 2.874, 9.441], [-4.527, 2.989, 9.535], [-7.588, 2.994, 9.602], [-10.611, 2.948, 9.716], [-4.604, 1.095, 9.885], [-1.477, 0.99, 9.879], [-10.674, 1.037, 10.008], [-3.047, 0.094, 9.987], [-7.664, 1.108, 10.026], [-10.692, 6.131, 10.1], [-6.133, 0.078, 10.092], [-1.518, 6.07, 10.103], [-12.206, 3.245, 10.681], [-3.019, 2.989, 10.853], [-9.031, 3.236, 10.965], [-6.022, 3.11, 10.981], [-4.821, 5.956, 11.784], [-1.522, 5.426, 11.819], [-10.586, 5.907, 11.924], [-7.63, 6.057, 11.943], [-4.482, 1.729, 12.257], [-1.301, 3.264, 12.445], [-7.95, 1.676, 12.479], [-6.065, 4.553, 12.497], [-9.133, 4.673, 12.525], [-10.812, 0.37, 12.889], [-3.186, 5.971, 13.173], [-12.432, 1.547, 13.348], [-9.541, 1.475, 13.938], [-9.591, 3.137, 15.175], [-6.313, 1.775, 15.46], [-3.806, 3.508, 15.371], [-12.395, 1.77, 15.501], [-13.212, 4.792, 15.653], [-9.003, 0.128, 15.552], [-7.167, 4.89, 15.45], [-3.214, 0.521, 15.737], [-2.079, 2.746, 18.052], [-5.477, 4.174, 18.042], [-8.721, 5.519, 18.129], [-10.711, 0.791, 18.203], [-4.723, 1.144, 18.399], [-8.07, 2.431, 18.132], [-11.293, 3.863, 18.151], [-2.932, 5.808, 18.237], [-2.983, 0.378, 20.999], [-6.338, 1.642, 21.094], [-9.743, 3.097, 20.857], [-13.194, 4.986, 20.72], [-7.07, 4.659, 20.729], [-8.906, 0.056, 20.71], [-12.528, 1.881, 20.813], [-3.703, 3.495, 20.756]]}}], "notes_on_the_results": {"notes": ["in cell 1 one or more of the contact's atoms have at least four O neighbours, as in their oxide, which the mixed layer's thickness can miss; the barrier is that of this reacted interface", "in cell 1 the two interfaces together hold much more O than the semiconductor's formula gives, as the search could add and remove atoms; a real contact with less O to draw on could have another barrier", "at electron barriers under 0.31 eV the Fermi level is inside r²SCAN's own conduction band, whose electrons may hold the barrier up", "in its cell the two crystals have mixed, so the interface isn't abrupt: the barrier there is that of the mixed layer found, and not of the contact's own crystal and face, and the interface energy includes the heat of that reaction, as far as this thin cell and short search let it go", "the search could add or remove atoms at the chemical potentials given, as if from a reservoir, and the interface energy includes what that gained; had the two crystals been their only source, with pure elements left over, the same cells would give −2.53 J/m², or less if those elements reacted in turn", "the valence edge is the highest level on the k-mesh, without spin–orbit coupling, so the gap and the hole barrier may be a little over this method's converged values", "the bulk lattices, and any relaxation that isn't's, with its printed forces, are from older builds, which hold a lanthanide's 4f shell in the core by other PAW files: pslibrary's, with an added f projector"]}, "run_times": ["structure search with the learned potential PET-MAD (219 atoms): 827 s on 16 vCPUs (AMD EPYC).", "r²SCAN relaxation (219 atoms): 577 s on 16 vCPUs (Intel Xeon).", "r²SCAN single point of a contact's cell (219 atoms): 95 s on 32 vCPUs (AMD EPYC).", "r²SCAN single point of the bulk semiconductor in the DFT code (10 atoms): 6 s on 16 vCPUs (AMD EPYC).", "r²SCAN single points of the bulk references in the DFT code, 6 runs (2 to 10 atoms): 3 to 9 s each on 8 vCPUs (AMD EPYC, Intel Xeon)."]}